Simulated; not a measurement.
{"formula": "RbCdAs", "space_group": "P6_3/mmc", "property": "band gap", "method": {"name": "HSE06, without phonons or spin–orbit coupling, but for the values that name the coupling", "program": "dft", "known_error": "In our tests on 27 semiconductors to which it gave under 1 eV, HSE06 missed the measured gap by 0.2 eV on average."}, "notes": ["The change that spin–orbit coupling makes to the gap is from HSE06 made self-consistent with it.", "In our tests on 16 gaps under 4 eV, HSE06 with the coupling was 0.2 eV narrower than measured on average, and it can be 1 eV narrower in an ionic crystal."], "caution": "The crystal's structure or ground state is in some doubt; see the notes after the results.", "values": {"band_gap_eV": 0.48, "gap_type": "direct", "valence_top_at": "Γ", "conduction_bottom_at": "Γ", "least_direct_gap_eV": 0.48, "band_gap_with_spin_orbit_eV": 0.38, "least_direct_gap_with_spin_orbit_eV": 0.38}, "structure": {"cell": {"a": 4.541, "c": 10.568}, "sites": [["Rb", "2a", 0, 0, 0], ["Cd", "2c", "1/3", "2/3", 0.25], ["As", "2d", "1/3", "2/3", 0.75]], "relaxed_in": "r²SCAN+rVV10", "starting_structure": "a calculated one from the Alexandria database"}, "ground_state": {"method": "r²SCAN+rVV10", "program": "dft", "energy_above_hull_meV_per_atom": 29, "band_gap_eV": 0.18, "magnetic_order": "none"}, "notes_on_the_results": {"notes": ["The remaining notes are on the crystal's structure and ground state.", "The crystal lies 29 meV per atom above another structure of this formula, one built by analogy with a form of KCdAs, in space group P4/nmm."]}, "run_times": {"this_property": ["HSE06 single point with band energies, 2 runs (6 atoms, 108 k-points): 28 s (bands at 1 k-point) and 40 s (bands at 3 k-points) on 16 vCPUs (Intel Xeon).", "r²SCAN+SOC single point with band energies (6 atoms, 108 k-points, with a search for the band edges over many further k-points): 7 s on 16 vCPUs (Intel Xeon).", "HSE06+SOC single point (6 atoms, 108 k-points): 2.0 min on 16 vCPUs (Intel Xeon).", "HSE06+SOC single point with band energies, 2 runs (6 atoms, 108 k-points, bands at 3 k-points): 79 to 83 s each on 16 vCPUs (AMD EPYC).", "r²SCAN single point, 2 runs (6 atoms): 4 s (75 k-points) and 8 s (256 k-points) on 4 vCPUs (Intel Xeon).", "r²SCAN single point with band energies, 2 runs (6 atoms, 147 k-points): 9 s (bands at 3 k-points) and 14 s (bands at 71 k-points) on 4 vCPUs (Intel Xeon).", "Together these used 98 vCPU-minutes."]}}